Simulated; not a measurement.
{"property": "hyperfine couplings of a paramagnetic defect, as ESR and ENDOR would see them", "host": "polar orthorhombic HfO₂", "formula": "HfO2", "defect": "La on a site of Hf next to La on a site of Hf", "symbol": "La_Hf–La_Hf", "charge": -1, "spin_S": "1/2", "method": "Every coupling is calculated by DFT, and not measured, in the plane-wave PAW program VASP 6.6.1 (a patched build), with the tensors as in Szász, Hornos, Marsman and Gali (Phys. Rev. B 88, 075202). Each is under its method's name: the screened hybrid HSE06; DD-PBE0, an unscreened hybrid with a share of 1/ε∞ = 0.212 of exact exchange (with ε∞ from r²SCAN in our DFT code); the meta-GGA r²SCAN; or the GGA PBEsol. With less exact exchange a trapped carrier tends to spread further. The cell has 144 sites, on r²SCAN's lattice from our DFT code, with the Γ point alone, a cutoff of 400 eV and the PAW files Hf_sv, La_GW and O. The starting structure and the spin came from an earlier search over sites, shapes and spins, in r²SCAN and HSE06 in our DFT code. HSE06 relaxed it at that spin, aiming at forces under 0.05 eV/Å. Each method was then made self-consistent at that one structure and spin, from HSE06's orbitals. The contact term includes VASP's perturbative term for the core's polarisation at O, which VASP finds with a GGA's potential in every method. It leaves out the frozen core's polarisation at Hf and La. No quadrupole coupling is given for La and Hf, as the field gradient there depends too much on the PAW file or on spin–orbit coupling. The calculation is scalar-relativistic, with no spin–orbit coupling, and so has no g shift and no orbital term. It has no vibrations either. Nuclear spins, moments and abundances are from EasySpin's table, after Stone (IAEA INDC(NDS)-0658 and 0650).", "lab_check": "For nuclei other than transition-metal guests' own, the method passed its check against 73 measured couplings of 45 centres: HSE06's median error in a coupling's size was 7%, with 65 within 30%. DD-PBE0's was 7%, r²SCAN's 10% and PBEsol's 19%. HSE06's median error in 16 measured quadrupole couplings' sizes was 8%, and 58 of 71 centres had the point group of their source's model. Signs weren't checked, and many of the measured values were read from abstracts or from others' tables. Another 8 measured centres have no finished calculation.", "known_error": "In tests in HSE06 on a few centres, the largest coupling of the atom with the most spin changed by up to 7% in a cell twice as large (5 centres, in SiC, AlN, Si₃N₄ and HfO₂), by up to 3% with a higher cutoff and finer grids (9 centres), and by under 1% when relaxed further (10). In the first two of those tests, weaker couplings changed by up to 11% and 6%. All of those were at the Γ point. For five more centres in smaller cells of InGaZnO₄, In₂O₃ and ZnO, three of them at a mean-value point, the higher cutoff and finer grids changed none by over 4%. In narrower gaps the spin reaches further, and the errors are larger: for Se⁺ in Si, in PBEsol, 512 sites on a mesh changed the nearest Si's coupling by about 20%, and a weaker one by over a factor of two. Each PAW file was tested on a few small radicals or free ions, against all-electron X2C in PySCF in the same functional, with the coupling's operator by our own code. Each isotope below has VASP's error in a for the worst test with s-like spin, and for the worst with pure p or d spin, whose a comes from polarisation alone, where there was such a test. Those errors are percentages of the all-electron HSE06 value, and a positive one lies on the side away from zero. With p or d spin, much of r²SCAN's and PBEsol's difference from HSE06 in a is this error in the core's treatment, so b and the atoms' spins compare the functionals more fairly. The field gradients weren't tested in that way. Quadrupole couplings of B, Zn, Ga, Ge and In may be somewhat off. Searching 61 defects again, with three times the random moves, found a lower state at 7 of their 183 stable charges (4%).", "definitions": "Couplings are for H = S·A·I, with the state's whole spin S, and include the sign of the isotope's magnetic moment. The isotropic part a is the contact term. The axial part b is half of the dipolar principal value of largest size, so an axial tensor has a + 2b along its axis and a − b across it. At g = 2, 28.0 MHz splits a line by 1 mT. Vzz is the electric field gradient's principal value of largest size, and η is |Vxx − Vyy|/|Vzz|. In the methods other than HSE06, b and Vzz are from the principal values whose axes lie nearest to HSE06's. An atom's spin is the net spin, in electrons, of all the space that is nearer to it than to any other atom, so a vacancy's is shared among its neighbours. The parts by angular momentum are those within its PAW sphere, which misses much of a diffuse orbital and can take in some of a neighbour's. Places are in Å from the defect's middle. They and the axes are in the Cartesian frame of the primitive cell below. A small v is a vacancy.", "notes": ["In the search this charge was never the lowest, at any Fermi level in the gap, so it would be seen only out of equilibrium, as after light or irradiation.", "The atom with the most spin lies 4.7 Å from the defect, so the defect's images in the next cells may have helped to set its place.", "In the search for starts this host's cell held electrons even around isovalent Zr, so a weakly held electron may be partly the host's own."], "structure_in_HSE06": {"in_words": "One La lies on a 7-fold site of Hf, with 8 O at 2.21 to 3.02 Å. One La lies on a 7-fold site of Hf, with 8 O at 2.22 to 3.01 Å. Those two atoms are 3.56 Å apart.", "atoms_as_element_x_y_z_spin": ["La 0.09 1.25 1.26 0.01", "La -0.09 -1.25 -1.26 0.00", "O -0.76 3.12 0.43 0.00", "O 0.76 -3.10 -2.15 0.00", "O -1.35 0.08 2.60 0.01", "O 1.52 -0.12 -0.03 0.00", "O 0.75 2.21 3.31 0.00", "O -0.78 -2.20 0.82 0.00", "O -2.05 -2.28 -2.16 0.00", "O -1.65 0.11 -0.02 0.00", "O -1.35 0.29 -2.65 0.00", "O 1.51 -0.06 -2.68 0.00", "O 1.45 -0.28 2.60 0.00", "O 2.28 2.31 0.41 0.42", "O 4.47 2.84 0.51 0.53"]}, "spin_on_all_atoms_by_element": {"HSE06": {"Hf": -0.04, "La": 0.01, "O": 1.03}, "DD-PBE0": {"Hf": -0.04, "La": 0.01, "O": 1.03}, "r²SCAN": {"Hf": -0.04, "La": 0.01, "O": 1.03}, "PBEsol": {"Hf": -0.03, "La": 0.01, "O": 1.01}}, "isotopes": {"¹³⁹La": {"I": "7/2", "γ/2π_MHz/T": 6.061, "Q_barn": 0.2, "natural_abundance_percent": 99.91, "tests_on_radicals": {"with pure d spin": "none", "with s-like spin": {"all_electron_a_in_HSE06_MHz": 2920, "VASP's_error_percent": {"HSE06": -8, "r²SCAN": -11, "PBEsol": -17}}, "VASP's_error_in_b_in_HSE06_percent": -2}}, "¹⁷O": {"I": "5/2", "γ/2π_MHz/T": -5.774, "Q_barn": -0.0256, "natural_abundance_percent": 0.038, "tests_on_radicals": {"with s-like spin": {"all_electron_a_in_HSE06_MHz": -275, "VASP's_error_percent": {"HSE06": 3, "r²SCAN": 15, "PBEsol": 6}}, "with pure p spin": {"all_electron_a_in_HSE06_MHz": -58.8, "VASP's_error_percent": {"HSE06": 5, "r²SCAN": 69, "PBEsol": 19}}, "VASP's_error_in_b_in_HSE06_percent": 2}}, "¹⁷⁷Hf": {"I": "7/2", "γ/2π_MHz/T": 1.728, "Q_barn": 3.37, "natural_abundance_percent": 18.6, "tests_on_radicals": {"with pure d spin": "none", "with s-like spin": {"all_electron_a_in_HSE06_MHz": 511, "VASP's_error_percent": {"HSE06": 10, "r²SCAN": 10, "PBEsol": 12}}, "VASP's_error_in_b_in_HSE06_percent": -7}}}, "about_the_shells": "No symmetry was imposed on the runs. The approximate point group has those of the crystal's operations that keep the nearby atoms within 0.07 Å (0.2 Å in a flexible network, if its bonds match), and the main spins and their couplings within 15%, in HSE06 or on a mesh if one was run. Spins and tensors are averaged over it, since the supercell and its k-point often have less symmetry than the defect. Where they split like nuclei by more than that, the group found is too low. A shell is the nuclei of one element that lie about as far from the defect's middle and whose principal values match within about 5% of the largest, by symmetry or by chance. Its values are their mean, and its place, neighbours and axis are those of one of them. Only the defect's own atoms, those with the most spin and the most strongly coupled are given, and none that lies nearly as close to the defect's image in the next cell. The values are for one frozen structure, whose spin can be gathered on fewer atoms than ESR finds. A real centre that hops or tunnels between like distortions shows their average, and one on another of the host's sites may differ.", "approximate_point_group": "C1", "shells": [{"nucleus": "¹³⁹La", "count": 1, "role": "the defect's own", "place_Å": "0.09 1.25 1.26", "from_the_nearest_atom_with_the_most_spin_Å": 4.72, "neighbours": "8 O at 2.21 to 3.02 Å", "spin_on_each_atom": {"HSE06": 0.009, "DD-PBE0": 0.009, "r²SCAN": 0.01, "PBEsol": 0.012}, "spin_in_its_sphere_in_HSE06": {"s": 0.001, "p": 0.006, "f": 0.001}, "isotropic_a_MHz": {"HSE06": 28.1, "DD-PBE0": 27.7, "r²SCAN": 36.9, "PBEsol": 20.9}, "axial_b_MHz": {"HSE06": 16.0, "DD-PBE0": 16.4, "r²SCAN": 18.4, "PBEsol": 19.8}, "principal_values_in_HSE06_MHz": [60.1, 12.2, 12.0], "axis_of_b_in_HSE06": "0.75 0.55 -0.38"}, {"nucleus": "¹³⁹La", "count": 1, "role": "the defect's own", "place_Å": "-0.09 -1.25 -1.26", "from_the_nearest_atom_with_the_most_spin_Å": 6.37, "neighbours": "8 O at 2.22 to 3.01 Å", "spin_on_each_atom": {"HSE06": 0.0, "DD-PBE0": 0.0, "r²SCAN": 0.0, "PBEsol": 0.0}, "isotropic_a_MHz": {"HSE06": -0.65, "DD-PBE0": -0.68, "r²SCAN": -0.68, "PBEsol": -0.92}, "axial_b_MHz": {"HSE06": 0.15, "DD-PBE0": 0.17, "r²SCAN": 0.3, "PBEsol": 0.53}, "principal_values_in_HSE06_MHz": [-0.86, -0.73, -0.36], "axis_of_b_in_HSE06": "0.59 0.13 0.80"}, {"nucleus": "¹⁷O", "count": 1, "role": "the one with the most spin in HSE06", "place_Å": "4.47 2.84 0.51", "neighbours": "3 Hf at 2.13 to 2.23 Å and 1 O at 2.25 Å", "spin_on_each_atom": {"HSE06": 0.531, "DD-PBE0": 0.522, "r²SCAN": 0.494, "PBEsol": 0.443}, "spin_in_its_sphere_in_HSE06": {"s": 0.011, "p": 0.453}, "isotropic_a_MHz": {"HSE06": -60.4, "DD-PBE0": -55.8, "r²SCAN": -82.4, "PBEsol": -35.3}, "core's_part_of_a_in_HSE06_MHz": 73.5, "axial_b_MHz": {"HSE06": -85.4, "DD-PBE0": -84.0, "r²SCAN": -79.5, "PBEsol": -69.1}, "principal_values_in_HSE06_MHz": [-231, 25.6, 24.3], "axis_of_b_in_HSE06": "0.89 0.41 0.20", "quadrupole_coupling_eQVzz/h_MHz": {"HSE06": -7.94, "DD-PBE0": -7.77, "r²SCAN": -7.09, "PBEsol": -5.94}, "η_in_HSE06": 0.09}, {"nucleus": "¹⁷O", "count": 1, "place_Å": "2.28 2.31 0.41", "from_the_nearest_atom_with_the_most_spin_Å": 2.25, "neighbours": "2 Hf at 1.99 to 2.13 Å, 1 O at 2.25 Å and 1 La at 2.58 Å", "spin_on_each_atom": {"HSE06": 0.424, "DD-PBE0": 0.422, "r²SCAN": 0.406, "PBEsol": 0.375}, "spin_in_its_sphere_in_HSE06": {"s": 0.009, "p": 0.362}, "isotropic_a_MHz": {"HSE06": -49.1, "DD-PBE0": -45.3, "r²SCAN": -65.9, "PBEsol": -29.3}, "core's_part_of_a_in_HSE06_MHz": 58.6, "axial_b_MHz": {"HSE06": -68.3, "DD-PBE0": -67.8, "r²SCAN": -65.2, "PBEsol": -57.9}, "principal_values_in_HSE06_MHz": [-186, 20.0, 18.4], "axis_of_b_in_HSE06": "1.00 0.03 0.04", "quadrupole_coupling_eQVzz/h_MHz": {"HSE06": -7.2, "DD-PBE0": -7.14, "r²SCAN": -6.66, "PBEsol": -5.96}, "η_in_HSE06": 0.48}, {"nucleus": "¹⁷⁷Hf", "count": 1, "place_Å": "2.78 4.02 1.29", "from_the_nearest_atom_with_the_most_spin_Å": 2.2, "neighbours": "7 O at 1.99 to 2.23 Å", "spin_on_each_atom": {"HSE06": -0.018, "DD-PBE0": -0.017, "r²SCAN": -0.015, "PBEsol": -0.01}, "spin_in_its_sphere_in_HSE06": {"s": -0.001, "p": -0.001, "d": -0.018}, "isotropic_a_MHz": {"HSE06": -24.1, "DD-PBE0": -23.1, "r²SCAN": -22.5, "PBEsol": -18.2}, "axial_b_MHz": {"HSE06": -0.8, "DD-PBE0": -0.75, "r²SCAN": -0.69, "PBEsol": -0.44}, "principal_values_in_HSE06_MHz": [-25.7, -23.9, -22.7], "axis_of_b_in_HSE06": "0.78 -0.41 -0.48"}, {"nucleus": "¹⁷O", "count": 1, "place_Å": "7.06 2.18 0.46", "from_the_nearest_atom_with_the_most_spin_Å": 2.68, "neighbours": "3 Hf at 2.07 to 2.14 Å", "spin_on_each_atom": {"HSE06": 0.032, "DD-PBE0": 0.034, "r²SCAN": 0.047, "PBEsol": 0.061}, "spin_in_its_sphere_in_HSE06": {"s": 0.001, "p": 0.029}, "isotropic_a_MHz": {"HSE06": -5.46, "DD-PBE0": -5.25, "r²SCAN": -8.15, "PBEsol": -4.38}, "core's_part_of_a_in_HSE06_MHz": 4.76, "axial_b_MHz": {"HSE06": -5.78, "DD-PBE0": -6.09, "r²SCAN": -8.04, "PBEsol": -9.68}, "principal_values_in_HSE06_MHz": [-17.0, 0.4, 0.23], "axis_of_b_in_HSE06": "0.88 -0.46 0.11", "quadrupole_coupling_eQVzz/h_MHz": {"HSE06": 1.28, "DD-PBE0": 1.21, "r²SCAN": 0.97, "PBEsol": 0.8}, "η_in_HSE06": 0.72}, {"nucleus": "¹⁷⁷Hf", "count": 1, "place_Å": "5.44 1.08 1.23", "from_the_nearest_atom_with_the_most_spin_Å": 2.13, "neighbours": "7 O at 2.10 to 2.15 Å", "spin_on_each_atom": {"HSE06": -0.007, "DD-PBE0": -0.006, "r²SCAN": -0.007, "PBEsol": -0.005}, "spin_in_its_sphere_in_HSE06": {"p": -0.001, "d": -0.006}, "isotropic_a_MHz": {"HSE06": -15.1, "DD-PBE0": -14.6, "r²SCAN": -15.7, "PBEsol": -13.0}, "axial_b_MHz": {"HSE06": -0.49, "DD-PBE0": -0.46, "r²SCAN": -0.46, "PBEsol": -0.36}, "principal_values_in_HSE06_MHz": [-16.1, -14.7, -14.5], "axis_of_b_in_HSE06": "-0.58 0.72 -0.37"}, {"nucleus": "¹⁷⁷Hf", "count": 1, "place_Å": "5.06 3.88 -1.37", "from_the_nearest_atom_with_the_most_spin_Å": 2.23, "neighbours": "7 O at 2.03 to 2.23 Å", "spin_on_each_atom": {"HSE06": -0.004, "DD-PBE0": -0.004, "r²SCAN": -0.004, "PBEsol": -0.003}, "spin_in_its_sphere_in_HSE06": {"d": -0.004}, "isotropic_a_MHz": {"HSE06": -8.56, "DD-PBE0": -8.18, "r²SCAN": -8.8, "PBEsol": -6.94}, "axial_b_MHz": {"HSE06": 0.28, "DD-PBE0": 0.29, "r²SCAN": 0.27, "PBEsol": 0.35}, "principal_values_in_HSE06_MHz": [-9.04, -8.64, -8.01], "axis_of_b_in_HSE06": "0.17 -0.59 0.79"}], "agreement_between_methods": {"about": "Each is against HSE06. The overlap is 1 − Σ|s − s′|/Σ(|s| + |s′|) over all atoms, and is 1 where their spins are the same. The counts and the mean are over the shells above that have a principal value of 5 MHz or more in HSE06, and the mean is of the changes' sizes, in the principal value whose axis lies nearest to that of HSE06's largest. DD-PBE0 has nearly HSE06's share of exact exchange in this host, so their agreement is little test.", "DD-PBE0": {"overlap_of_the_atoms'_spins": 0.99, "shells_with_the_same_sign_of_a": "7 of 7", "same_strongest_shell": true, "mean_change_in_the_largest_principal_value_percent": 3}, "r²SCAN": {"overlap_of_the_atoms'_spins": 0.95, "shells_with_the_same_sign_of_a": "7 of 7", "same_strongest_shell": true, "mean_change_in_the_largest_principal_value_percent": 12}, "PBEsol": {"overlap_of_the_atoms'_spins": 0.87, "shells_with_the_same_sign_of_a": "7 of 7", "same_strongest_shell": true, "mean_change_in_the_largest_principal_value_percent": 21}}, "host_crystal": {"space_group": "Pca2_1", "primitive_cell_Å": ["0.0000 5.0301 0.0000", "0.0000 0.0000 5.0588", "5.2461 0.0000 0.0000"], "supercell_matrix": [[-2, 1, -1], [1, -2, -1], [-1, -2, 1]], "nearest_image_Å": 12.4}, "run_times": ["a rough start in PBEsol or PBEsol+U, an HSE06 relaxation, and the couplings in HSE06 and then in the three other methods, in VASP (144 atoms): 10,280 s on 16 vCPUs (AMD EPYC)."]}